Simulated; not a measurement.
{"material": "Al(111) on LaAlO₃(11−20) (rhombohedral perovskite structure)", "family": "metal films on ceramics with which they would react", "design": {"metal": "Al(111)", "substrate": "LaAlO3(11-20)"}, "interface": "Al(111) on LaAlO₃(11−20) (rhombohedral perovskite structure)", "metal_structure": "fcc", "model": "A clean film on a clean face, at 0 K. It is strained to a common cell with at least six of its atoms to a layer, and never to a smaller one or a multiple of that, even where the two lattices match, so it usually meets the face at many different sites. The work of adhesion is the work to part them, or twice the metal's surface energy if that is less. The contact angle follows from it by the Young–Dupré equation.", "method": "r²SCAN+rVV10 with PAW at 450 eV, in the DFT code. The learned potential PET-MAD searched for the face's reconstruction and the film's placing, and DFT relaxed the lowest that it found, with the ceramic's lower half held and the film's outer layers rigid. There is no dipole correction. Each material's crystal and surface energy, and an insulator's band edges, were calculated once beforehand, and aren't among this design's timed runs.", "check_against_measurements": {"summary": "This method failed its check. On 45 pairs that would react, changes in the work of adhesion were 1.3 J/m² from those of liquid drops, mostly read at second hand, where 0.45 was allowed and predicting none gives 0.94. Under half of the large changes had the right sign. The drops' works were divided by 0.78, for temperature. A real drop lies on the products of its reaction, while this film lies on the unreacted crystal. The angle was not scored, and the height and any barrier are unchecked.", "properties": {}}, "work_of_adhesion_J_per_m2": 1.19, "work_to_part_J_per_m2": 1.19, "work_to_part_before_sides_relax_J_per_m2": 1.65, "work_to_part_by_PET_MAD_J_per_m2": 1.06, "given_back_as_sides_relax_J_per_m2": {"film": 0.24, "ceramic": 0.23}, "contact_angle_degrees": 81, "metal_surface_energy_J_per_m2": 1.03, "ceramic_surface_energy_mean_of_both_faces_J_per_m2": 1.86, "first_layer_above_highest_ceramic_atom_angstrom": 2.08, "first_layer_to_nearest_ceramic_atom": {"Al–O": {"least_angstrom": 1.83, "mean_angstrom": 2.79, "film_atoms": 12, "film_atoms_near_the_least": 4, "near_means_within_angstrom": 0.35}, "Al–La": {"least_angstrom": 3.35, "mean_angstrom": 3.63, "film_atoms": 12, "film_atoms_near_the_least": 8, "near_means_within_angstrom": 0.35}, "Al–Al": {"least_angstrom": 3.14, "mean_angstrom": 3.76, "film_atoms": 12, "film_atoms_near_the_least": 5, "near_means_within_angstrom": 0.35}}, "in_the_top_angstrom_of_a_cell_of_the_bare_face": "3 O and 2 La", "area_angstrom2": 80.8, "film_principal_strains": [0.0321, -0.0529], "angle_as_laid_between_film_shortest_in_plane_bond_and_face_shortest_repeat_degrees": 0.0, "k_mesh": [5, 2, 1], "electron_barrier_with_HSE06_edges_eV": 1.07, "ceramic_HSE06_gap_on_its_mesh_eV": 5.29, "barrier_range_over_the_middle_atoms_eV": 0.34, "barrier_definition": "The bulk's HSE06 conduction edge, lined up on the electrostatic potential at the slab's middle atoms, less the slab's r²SCAN+rVV10 Fermi level. The range is the span of those atoms' line-ups. That span is between single sites of a thin, relaxed slab, and isn't the mean's error. In 173 test designs the innermost atoms alone moved the mean by at most about 0.25 eV.", "bulk_HSE06_and_r2SCAN_edges_seconds_on_16_CPUs": 36, "crystals": ["LaAlO₃ is indexed in R-3c, with a = 5.353 Å, c = 13.077 Å, as DFT relaxed it. It started from the Crystallography Open Database's entry 1521190, which PET-MAD relaxed first."], "structure_relaxed_by_PET_MAD": {"cell_angstrom": [[-0.014, 5.344, 0.0], [-15.127, 0.0, 0.0], [0.0, 0.0, 30.564]], "elements": ["O", "O", "O", "O", "O", "O", "La", "La", "La", "La", "Al", "Al", "Al", "Al", "O", "O", "O", "O", "O", "O", "O", "O", "O", "O", "O", "O", "La", "La", "La", "La", "Al", "Al", "Al", "Al", "O", "O", "O", "O", "O", "O", "O", "O", "O", "O", "O", "O", "La", "La", "La", "La", "Al", "Al", "Al", "Al", "O", "O", "O", "O", "O", "O", "O", "O", "O", "O", "O", "O", "La", "La", "La", "La", "Al", "Al", "Al", "Al", "O", "O", "O", "O", "O", "O", "Al", "Al", "Al", "Al", "Al", "Al", "Al", "Al", "Al", "Al", "Al", "Al", "Al", "Al", "Al", "Al", "Al", "Al", "Al", "Al", "Al", "Al", "Al", "Al", "Al", "Al", "Al", "Al", "Al", "Al", "Al", "Al", "Al", "Al", "Al", "Al", "Al", "Al", "Al", "Al", "Al", "Al", "Al", "Al", "Al", "Al", "Al", "Al"], "positions_angstrom": [[-3.806, 1.671, 5.5], [-11.37, 1.671, 5.5], [-7.553, 3.668, 5.5], [-15.117, 3.668, 5.5], [-1.905, 5.341, 6.412], [-9.469, 5.341, 6.412], [-1.898, 2.67, 6.418], [-9.462, 2.67, 6.418], [-5.68, 2.669, 6.457], [-13.243, 2.669, 6.457], [-0.032, 5.124, 6.594], [-7.596, 5.124, 6.594], [-3.764, 0.216, 6.594], [-11.328, 0.216, 6.594], [-5.687, 5.342, 6.539], [-13.251, 5.342, 6.539], [-3.74, 3.911, 7.615], [-11.304, 3.911, 7.615], [-0.057, 1.429, 7.616], [-7.62, 1.429, 7.616], [-0.078, 4.144, 8.091], [-7.641, 4.144, 8.091], [-3.719, 1.197, 8.091], [-11.282, 1.197, 8.091], [-5.68, 2.671, 9.063], [-13.244, 2.671, 9.063], [-5.687, 5.342, 9.209], [-13.25, 5.342, 9.209], [-1.904, 5.342, 9.22], [-9.468, 5.342, 9.22], [-3.802, 2.677, 9.187], [-11.365, 2.677, 9.187], [-15.122, 2.665, 9.187], [-7.558, 2.665, 9.187], [-1.898, 2.671, 9.292], [-9.462, 2.671, 9.292], [-7.461, 1.261, 10.464], [-15.025, 1.261, 10.464], [-3.898, 4.082, 10.464], [-11.462, 4.082, 10.464], [-7.468, 3.933, 10.614], [-15.032, 3.933, 10.614], [-3.891, 1.41, 10.614], [-11.455, 1.41, 10.614], [-1.903, 5.348, 11.796], [-9.47, 5.335, 11.794], [-1.881, 2.666, 11.809], [-9.479, 2.677, 11.807], [-5.681, 2.672, 11.803], [-13.244, 2.672, 11.812], [-15.141, 5.35, 11.876], [-7.573, 5.36, 11.885], [-3.787, -0.018, 11.887], [-11.345, -0.008, 11.876], [-5.687, 5.339, 12.051], [-13.25, 5.338, 12.016], [-3.682, 3.864, 13.028], [-11.294, 3.893, 13.033], [-0.061, 1.445, 13.034], [-7.678, 1.477, 13.024], [-3.717, 1.139, 13.508], [-11.276, 1.197, 13.481], [-0.083, 4.139, 13.48], [-7.642, 4.195, 13.508], [-5.679, 2.666, 14.374], [-13.242, 2.668, 14.445], [-5.687, 5.338, 14.649], [-13.25, 5.344, 14.533], [-1.913, 5.308, 14.712], [-9.457, 5.378, 14.705], [-3.769, 2.742, 14.423], [-11.341, 2.806, 14.464], [-0.016, 2.533, 14.465], [-7.59, 2.593, 14.424], [-1.883, 2.627, 14.629], [-9.477, 2.7, 14.636], [-7.494, 1.262, 15.647], [-15.056, 1.096, 15.626], [-3.864, 4.061, 15.658], [-11.429, 4.243, 15.627], [-11.699, 4.344, 17.428], [-12.116, 7.048, 18.071], [-14.776, 6.336, 17.422], [-16.944, 4.878, 18.267], [-14.382, 8.969, 18.077], [-17.126, 7.544, 18.185], [-19.662, 6.351, 18.05], [-21.963, 4.307, 18.056], [-19.296, 9.073, 17.421], [-22.32, 6.934, 17.408], [-9.532, 5.777, 18.24], [-9.396, 8.436, 18.207], [-10.338, 4.579, 20.492], [-10.331, 7.253, 20.448], [-12.858, 5.974, 20.452], [-15.319, 4.703, 20.462], [-12.817, 8.664, 20.334], [-15.337, 7.364, 20.381], [-17.897, 6.089, 20.452], [-20.368, 4.657, 20.312], [-17.904, 8.753, 20.489], [-20.429, 7.347, 20.447], [-22.884, 5.95, 20.394], [-22.91, 8.616, 20.452], [-8.691, 4.658, 22.761], [-8.697, 7.33, 22.761], [-11.215, 5.994, 22.761], [-13.733, 4.658, 22.761], [-11.222, 8.665, 22.761], [-13.74, 7.33, 22.761], [-16.258, 5.994, 22.761], [-18.776, 4.658, 22.761], [-16.265, 8.665, 22.761], [-18.782, 7.33, 22.761], [-21.3, 5.994, 22.761], [-21.307, 8.665, 22.761], [-12.052, 4.658, 25.064], [-12.059, 7.329, 25.064], [-14.577, 5.994, 25.064], [-17.095, 4.658, 25.064], [-14.584, 8.665, 25.064], [-17.102, 7.329, 25.064], [-19.619, 5.994, 25.064], [-22.137, 4.658, 25.064], [-19.626, 8.665, 25.064], [-22.144, 7.329, 25.064], [-9.534, 5.994, 25.064], [-9.541, 8.665, 25.064]]}, "structure_relaxed_by_DFT": {"cell_angstrom": [[-0.014, 5.344, 0.0], [-15.127, 0.0, 0.0], [0.0, 0.0, 30.564]], "elements": ["O", "O", "O", "O", "O", "O", "La", "La", "La", "La", "Al", "Al", "Al", "Al", "O", "O", "O", "O", "O", "O", "O", "O", "O", "O", "O", "O", "La", "La", "La", "La", "Al", "Al", "Al", "Al", "O", "O", "O", "O", "O", "O", "O", "O", "O", "O", "O", "O", "La", "La", "La", "La", "Al", "Al", "Al", "Al", "O", "O", "O", "O", "O", "O", "O", "O", "O", "O", "O", "O", "La", "La", "La", "La", "Al", "Al", "Al", "Al", "O", "O", "O", "O", "O", "O", "Al", "Al", "Al", "Al", "Al", "Al", "Al", "Al", "Al", "Al", "Al", "Al", "Al", "Al", "Al", "Al", "Al", "Al", "Al", "Al", "Al", "Al", "Al", "Al", "Al", "Al", "Al", "Al", "Al", "Al", "Al", "Al", "Al", "Al", "Al", "Al", "Al", "Al", "Al", "Al", "Al", "Al", "Al", "Al", "Al", "Al", "Al", "Al"], "positions_angstrom": [[-3.806, 1.671, 5.5], [-11.37, 1.671, 5.5], [-7.553, 3.668, 5.5], [-15.117, 3.668, 5.5], [-1.905, 5.341, 6.412], [-9.469, 5.341, 6.412], [-1.898, 2.67, 6.418], [-9.462, 2.67, 6.418], [-5.68, 2.669, 6.457], [-13.243, 2.669, 6.457], [-0.032, 5.124, 6.594], [-7.596, 5.124, 6.594], [-3.764, 0.216, 6.594], [-11.328, 0.216, 6.594], [-5.687, 5.342, 6.539], [-13.251, 5.342, 6.539], [-3.74, 3.911, 7.615], [-11.304, 3.911, 7.615], [-0.057, 1.429, 7.616], [-7.62, 1.429, 7.616], [-0.078, 4.144, 8.091], [-7.641, 4.144, 8.091], [-3.719, 1.197, 8.091], [-11.282, 1.197, 8.091], [-5.68, 2.671, 9.063], [-13.244, 2.671, 9.063], [-5.687, 5.342, 9.209], [-13.25, 5.342, 9.209], [-1.904, 5.342, 9.22], [-9.468, 5.342, 9.22], [-3.802, 2.677, 9.187], [-11.365, 2.677, 9.187], [-15.122, 2.665, 9.187], [-7.558, 2.665, 9.187], [-1.898, 2.671, 9.292], [-9.462, 2.671, 9.292], [-7.461, 1.261, 10.464], [-15.025, 1.261, 10.464], [-3.898, 4.082, 10.464], [-11.462, 4.082, 10.464], [-7.468, 3.933, 10.614], [-15.032, 3.933, 10.614], [-3.891, 1.41, 10.614], [-11.455, 1.41, 10.614], [-1.903, 5.348, 11.742], [-9.471, 5.333, 11.742], [-1.874, 2.659, 11.864], [-9.486, 2.681, 11.864], [-5.681, 2.668, 11.825], [-13.242, 2.67, 11.847], [-15.147, 5.341, 11.887], [-7.583, 5.353, 11.894], [-3.777, -0.016, 11.895], [-11.34, -0.001, 11.888], [-5.687, 5.341, 12.031], [-13.25, 5.34, 11.996], [-3.675, 3.855, 13.024], [-11.289, 3.896, 13.04], [-0.065, 1.446, 13.032], [-7.69, 1.476, 13.021], [-3.695, 1.136, 13.466], [-11.255, 1.213, 13.435], [-0.108, 4.128, 13.439], [-7.664, 4.191, 13.47], [-5.681, 2.66, 14.306], [-13.244, 2.673, 14.387], [-5.683, 5.33, 14.598], [-13.249, 5.34, 14.512], [-1.914, 5.28, 14.758], [-9.465, 5.397, 14.752], [-3.775, 2.724, 14.424], [-11.348, 2.807, 14.492], [-0.012, 2.528, 14.482], [-7.585, 2.596, 14.424], [-1.886, 2.62, 14.609], [-9.472, 2.71, 14.618], [-7.45, 1.282, 15.655], [-15.033, 1.082, 15.628], [-3.911, 4.025, 15.661], [-11.453, 4.259, 15.636], [-11.79, 4.436, 17.433], [-11.97, 7.116, 17.755], [-14.675, 6.254, 17.418], [-17.004, 4.891, 18.084], [-14.502, 8.926, 17.777], [-17.047, 7.561, 17.974], [-19.496, 6.276, 17.817], [-22.034, 4.358, 17.851], [-19.392, 8.936, 17.402], [-22.201, 7.033, 17.392], [-9.488, 5.838, 18.07], [-9.402, 8.495, 17.973], [-10.379, 4.598, 20.234], [-10.367, 7.278, 20.21], [-12.884, 5.988, 20.098], [-15.322, 4.72, 20.182], [-12.841, 8.675, 20.077], [-15.346, 7.383, 20.156], [-17.916, 6.11, 20.238], [-20.387, 4.686, 20.122], [-17.954, 8.762, 20.231], [-20.466, 7.383, 20.096], [-22.883, 5.968, 20.166], [-22.939, 8.626, 20.198], [-8.696, 4.671, 22.497], [-8.702, 7.343, 22.497], [-11.22, 6.007, 22.497], [-13.738, 4.671, 22.497], [-11.227, 8.679, 22.497], [-13.745, 7.343, 22.497], [-16.263, 6.007, 22.497], [-18.781, 4.671, 22.497], [-16.27, 8.679, 22.497], [-18.788, 7.343, 22.497], [-21.305, 6.007, 22.497], [-21.312, 8.679, 22.497], [-12.057, 4.671, 24.801], [-12.064, 7.343, 24.801], [-14.582, 6.007, 24.801], [-17.1, 4.671, 24.801], [-14.589, 8.679, 24.801], [-17.107, 7.343, 24.801], [-19.624, 6.007, 24.801], [-22.142, 4.671, 24.801], [-19.631, 8.679, 24.801], [-22.149, 7.343, 24.801], [-9.54, 6.007, 24.801], [-9.546, 8.679, 24.801]]}, "notes_on_the_results": {"warnings": ["By PET-MAD's energies of known phases, these two would react, by 0.05 eV an atom. This is their contact before any new phase has grown."]}, "run_times": ["search of a film's placings with PET-MAD (128 atoms): 138 s on 16 vCPUs (AMD EPYC).", "r²SCAN+rVV10 relaxation of a slab, 5 runs (48 to 128 atoms): 40 to 312 s each on 16 vCPUs (AMD EPYC, Intel Xeon).", "r²SCAN+rVV10 levels of a slab (128 atoms): 52 s on 16 vCPUs (AMD EPYC)."]}